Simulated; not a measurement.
{"formula": "K2MnCr2Se6", "space_group": "C2/m", "property": "magnetic ordering temperature, exchange couplings and magnons", "method": {"name": "r²SCAN+rVV10 fit to collinear orders' energies, with a classical Monte Carlo", "program": "The DFT code and UppASD 6.0.2", "known_error": "On insulators in our tests, it came within a quarter of the measured ordering temperature for 8 of 17, and was mostly too high."}, "notes": ["These values belong to the calculated collinear order, which may well not be the real one, and another order would have others.", "The couplings are from the energies of collinear orders, with the relaxed crystal held. 21 runs were made, in cells of up to 22 atoms. The k-meshes have 36 to 81 points.", "The Curie–Weiss temperature is much rougher than an ordering temperature, and can have the wrong sign where couplings compete.", "A coupling's neighbours are the number of such pairs that an atom of its first site has, on average.", "With the same couplings, quantum spins S would have mean-field and Curie–Weiss temperatures (S + 1)/S times as large as these classical ones.", "For Cr, Mn, Fe and Ni, r²SCAN's couplings are about 1.2 to 2.2 times too strong (judging by Alaei et al., arXiv:2504.15764). Classical spins order too low, which partly hides that in the temperature.", "The remaining notes are on the crystal's structure and ground state.", "Without a U, the gap in r²SCAN+rVV10 of a compound with moments on an open d shell can be several times too narrow.", "r²SCAN+rVV10 can choose the wrong magnetic order, or give one to a crystal that really has none."], "caution": "Some of these results are doubtful; see the notes after them.", "structure": {"cell": {"a": 6.406, "b": 11.087, "c": 7.879, "beta": 105.93}, "sites": [["K", "4g", 0, 0.1678, 0], ["Mn", "2c", 0, 0, 0.5], ["Cr", "4h", 0, 0.3324, 0.5], ["Se", "4i", 0.2708, 0, 0.3201], ["Se", "8j", 0.2265, 0.1633, 0.6796]], "relaxed_in": "r²SCAN+rVV10", "starting_structure": "a calculated one from the Alexandria database"}, "values": {"curie_temperature_K": 88, "mean_field_temperature_K": 289, "curie_weiss_temperature_K": 286, "model_keeps_the_order": true, "magnon_bandwidth_meV": null, "mean_spins_with_what_they_induce_μB": {"Mn": 3.0, "Cr": 3.0}, "chief_couplings": [{"pair": "Mn–Cr", "distance_Å": 3.68, "neighbours": 2, "J_meV": 16.0}, {"pair": "Mn–Cr", "distance_Å": 3.7, "neighbours": 4, "J_meV": 15.9}, {"pair": "Mn–Cr", "distance_Å": 7.39, "neighbours": 4, "J_meV": -3.4}, {"pair": "Cr–Cr", "distance_Å": 3.69, "neighbours": 2, "J_meV": 11.8}, {"pair": "Cr–Cr", "distance_Å": 3.72, "neighbours": 1, "J_meV": 11.6}, {"pair": "Cr–Cr", "distance_Å": 6.4, "neighbours": 2, "J_meV": 0.3}, {"pair": "Cr–Cr", "distance_Å": 6.4, "neighbours": 4, "J_meV": 0.27}, {"pair": "Cr–Cr", "distance_Å": 7.37, "neighbours": 1, "J_meV": -11.6}, {"pair": "Cr–Cr", "distance_Å": 7.86, "neighbours": 2, "J_meV": 0.17}, {"pair": "Mn–Mn", "distance_Å": 6.4, "neighbours": 4, "J_meV": 1.0}, {"pair": "Mn–Mn", "distance_Å": 6.4, "neighbours": 2, "J_meV": 0.9}]}, "ground_state": {"method": "r²SCAN+rVV10", "program": "dft", "energy_above_hull_meV_per_atom": 0, "magnetic_order": "ferromagnetic", "kind_of_order_is_decided_in_this_method": false}, "notes_on_the_results": {"notes": ["They are fitted to E = −Σ J e·e over pairs of unit vectors, so a positive J favours parallel spins. There are 11 couplings, out to 7.9 Å, which take in those of longer bonds. The fit has no separate term for 2 bonds within that reach, the shortest at 7.40 Å, so their couplings are either missing or taken in by others. The fit misses the energies by 0.10 meV per spin, where those energies span 61 meV per spin.", "All of one atom's couplings add up to: Mn +88.2, Cr +66.8 meV.", "Cooled in UppASD, the model ends in a spiral or canted state, 0.05 meV per spin below this order. That gain is only 0.1% of the cooled state's energy. In that state the Mn–Cr pairs at 3.68 Å that are parallel in this order have a mean cosine of +0.90, and the Cr–Cr pairs at 7.37 Å that are parallel in this order have a mean cosine of +0.62. That is so near to this order that it counts as the same.", "In one direction its order has next to no stiffness, since its layers or chains are hardly coupled or since couplings cancel, and a lone layer or chain of such spins never quite orders. So the Monte Carlo's figure is only an estimate: the temperature at which the order spreads across the finite sample that was simulated, or across one of its layers. Whether and where the real crystal orders would depend on its anisotropy and on quantum fluctuations, which are left out.", "Since this order isn't stable in the model, it has no magnons.", "The remaining notes are on the crystal's structure and ground state.", "The magnetic order is undecided, since the lowest states are too close to rank with confidence.", "The gap depends on the order: in r²SCAN+rVV10 and on the same k-points, another state, with opposed spins and no net moment, has a gap that is 0.13 eV wider."]}, "run_times": {"this_property": ["r²SCAN+rVV10 single point, 21 runs (spin-polarised): from 8 s to 49 s (both of those: 22 atoms, 36 k-points) on 16 vCPUs, summing to 7.2 min.", "UppASD, classical Heisenberg Monte Carlo temperature scan with the model's ground state (3 spins and 25 couplings per cell, supercells of some thousands of spins): 91 s on 16 vCPUs (Intel Xeon).", "Together these used 2.3 vCPU-hours."]}}